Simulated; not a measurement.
{"material": "amorphous SiO₂/largely crystalline HfO₂ with an oxide layer of 75% Ca and 25% La", "family": "dipole layers between amorphous silica and largely crystalline hafnia", "design": {"dopant": "La", "codopant": "Ca", "share": 75}, "added_cations_1e14_per_cm2": {"Ca": 5.44, "La": 1.81}, "method": "Learned potentials made this structure. NEP89 quenched the two films, and PET-MAD relaxed them, and then, with every mass set to 25 u, melted the middle of the stack at 5000 K, held it at 3200 K for 4.5 ps, cooled it to 1400 K in 9 ps and then to 100 K, and relaxed it. r²SCAN at 500 eV (PAW, Γ point, dipole correction) then relaxed it for up to 12 steps, towards 0.12 eV/Å. Atoms tagged 0 stayed where the potentials put them, and those tagged 2 moved as one body. The undoped stacks' and crystalline oxides' values were calculated beforehand in the DFT code, with the same PAW files. A threshold shift is the vacuum step of a blank, which is the same stack with a layer of HfO₂, less this stack's.", "check_against_measurements": "This method missed its check: for six elements, differences between mean shifts were 0.32 V off, where 0.25 was allowed and predicting no change gives 0.44. That supports a large change's direction, and not its size. The other quantities are unchecked. No measured shift was compared for Ca.", "limits": "There is no silicon channel, gate metal or fixed charge, and the layer was put at the interface by hand. The potentials have no explicit long-range electrostatics. PET-MAD's energies favour large dipoles more than r²SCAN's do, so it probably exaggerates differences between layers. The slab's free faces can set its gap. The melt's height is fixed by an assumed volume for each oxide, which the added thickness mostly repeats.", "note": "This is one small glass. Its step scatters from glass to glass by 0.6 to 1.2 V, depending on the layer, so only the mean of many is a prediction. A state's shares are as the DFT code divides it among the atoms, and another division would give other shares.", "zero_of_the_shifts": "The blank only adds HfO₂ to HfO₂, which should shift nothing, yet its vacuum step lies 0.26 ± 0.05 V from that of the stack with no layer, for an unknown cause. So the zero of these shifts is unsure by about that much, and those from the blank were mostly more negative than the measured ones.", "threshold_shift_of_all_cells_V": {"mean": -0.811, "standard_error": 0.077, "cells": 128, "mean_from_the_stack_with_no_layer": -0.547}, "r2SCAN": {"vacuum_step_hafnia_less_silica_eV": -0.639, "slab_gap_eV": 4.089, "highest_filled_state_shares": {"O": 0.95, "Si": 0.04, "Hf": 0.0, "Ca": 0.01, "La": 0.01}, "lowest_empty_state_shares": {"O": 0.4, "Si": 0.0, "Hf": 0.58, "Ca": 0.01, "La": 0.0}, "threshold_shift_V": -0.128, "largest_force_left_eV_per_angstrom": 0.077, "dopants": {"Ca": {"effective_coordination_number": 4.79, "oxygen_bond_angstrom": 2.351, "share_of_its_oxygens_on_Si": 0.78, "share_of_its_oxygens_on_Hf": 0.22}, "La": {"effective_coordination_number": 5.52, "oxygen_bond_angstrom": 2.416, "share_of_its_oxygens_on_Si": 0.54, "share_of_its_oxygens_on_Hf": 0.54}}, "Si_O_Si_bridges": 41, "oxygens_on_one_Si": 14, "O_O_bonds": 0}, "structure_from_the_learned_potentials": {"cell_angstrom": [10.5, 10.5, 29.0], "elements": "O Si Si O O Si Si O O Si O O O O O O Si Si O O O O O Si O O O O O Si O O Si Si Si O O O O O Si O Si O O Si O Si O O O O O O Si Si Si O Si O Si O O O O O Si Si Si O O O O O Hf O O O O O Hf O Hf O Hf O O O O Hf O O O O O Hf O Hf Hf O Hf O O Hf Hf O O O O Hf O O Hf O O Hf Hf O Hf Hf O Hf Hf O O O Hf O O O O Hf O Hf O O Hf Hf O O O O O O Ca Ca Ca O La O O La O Ca O O O Ca O O Ca", "tags": "10001001011011011111001100001111101001110010110010011001110010110010011122221221212122121122222112222121121211221221121211111121211221122211111111111111111111111", "positions_angstrom": [[5.958, 4.448, 13.614], [0.858, 0.258, 6.596], [0.683, 7.931, 6.248], [0.767, 7.976, 7.878], [8.653, 4.308, 13.822], [5.648, 7.048, 6.503], [1.409, 3.101, 6.661], [4.194, 6.408, 12.885], [6.904, 7.275, 5.45], [2.777, 1.355, 12.245], [10.123, 9.14, 9.913], [8.52, 2.298, 8.124], [5.32, 9.149, 14.1], [4.241, 1.115, 12.868], [2.857, 6.079, 7.968], [4.153, 9.174, 11.564], [1.04, 5.224, 11.311], [5.432, 0.09, 13.382], [1.924, 10.494, 12.023], [2.163, 8.88, 9.916], [10.346, 3.455, 6.403], [1.143, 9.414, 5.714], [1.052, 3.706, 10.71], [9.237, 9.395, 11.256], [4.306, 6.373, 5.847], [8.108, 4.556, 6.902], [7.948, 8.412, 7.535], [8.141, 2.042, 5.65], [8.541, 0.329, 10.704], [7.773, 2.7, 9.507], [6.215, 1.097, 14.374], [1.885, 6.142, 10.295], [2.624, 6.674, 13.168], [8.178, 8.204, 5.914], [6.935, 0.227, 10.609], [1.36, 10.481, 8.119], [1.685, 6.778, 5.72], [2.893, 1.932, 10.672], [6.416, 9.562, 9.552], [1.746, 5.333, 12.764], [8.206, 0.493, 6.204], [6.148, 6.028, 7.651], [7.362, 5.204, 13.429], [6.993, 0.261, 7.299], [8.18, 8.25, 11.58], [2.601, 9.094, 11.462], [1.627, 2.932, 8.248], [8.802, 3.104, 6.727], [7.382, 5.389, 11.733], [5.395, 8.51, 7.232], [6.852, 3.969, 9.153], [9.992, 5.664, 11.406], [4.621, 6.4, 10.129], [9.749, 0.4, 6.718], [2.838, 5.842, 6.374], [2.241, 3.102, 9.763], [8.649, 5.104, 10.733], [1.934, 7.927, 12.416], [6.639, 9.308, 7.967], [1.596, 1.596, 6.028], [8.998, 3.551, 15.275], [2.412, 4.269, 6.088], [6.382, 10.379, 12.047], [6.613, 1.721, 10.071], [9.667, 7.594, 5.725], [8.064, 9.692, 5.209], [3.281, 5.853, 9.495], [0.899, 9.18, 8.969], [7.376, 5.182, 8.219], [8.416, 5.85, 9.29], [8.768, 3.434, 10.594], [3.464, 4.192, 9.703], [4.63, 6.54, 21.98], [4.3, 8.289, 23.79], [3.151, 10.04, 23.364], [7.109, 4.79, 23.744], [4.445, 4.97, 16.315], [9.553, 8.292, 23.788], [7.151, 10.043, 21.785], [1.31, 6.329, 17.846], [0.488, 1.29, 22.258], [3.812, 1.902, 16.471], [5.744, 4.789, 22.266], [5.865, 3.065, 18.034], [3.154, 3.039, 23.362], [1.856, 4.795, 23.74], [1.938, 2.254, 13.274], [7.157, 6.534, 21.783], [0.778, 3.336, 17.857], [7.416, 10.161, 19.53], [4.627, 3.04, 21.971], [4.626, 10.042, 21.98], [9.879, 6.543, 21.975], [1.855, 1.29, 23.73], [9.552, 4.795, 23.791], [1.134, 10.003, 19.481], [0.853, 4.88, 20.043], [8.407, 6.54, 23.368], [5.742, 1.292, 22.269], [9.55, 1.286, 23.786], [8.406, 3.041, 23.373], [9.435, 9.773, 19.179], [1.902, 3.044, 21.778], [1.636, 2.876, 19.575], [4.772, 4.86, 18.231], [7.158, 3.04, 21.786], [0.437, 1.334, 20.196], [9.878, 3.044, 21.982], [9.018, 6.864, 18.45], [9.382, 8.668, 17.394], [9.872, 10.04, 21.97], [7.111, 8.289, 23.736], [10.113, 5.026, 18.107], [1.902, 10.037, 21.777], [1.906, 6.539, 21.778], [7.165, 2.95, 19.59], [7.344, 6.419, 19.546], [4.296, 1.294, 23.79], [4.7, 8.321, 18.555], [3.154, 6.539, 23.366], [9.547, 4.713, 16.273], [4.33, 1.569, 18.305], [1.988, 6.755, 19.746], [10.369, 7.591, 15.854], [0.947, 9.298, 17.541], [3.835, 6.359, 19.208], [0.493, 4.794, 22.263], [3.796, 8.079, 16.795], [1.859, 8.292, 23.735], [7.406, 9.072, 17.844], [0.616, 8.157, 20.217], [8.406, 10.039, 23.366], [7.108, 1.294, 23.745], [1.736, 7.697, 16.464], [6.235, 8.244, 20.096], [4.299, 4.786, 23.785], [0.492, 8.293, 22.26], [5.74, 8.291, 22.266], [2.924, 8.687, 19.411], [5.938, 1.34, 20.186], [3.49, 3.456, 19.055], [7.98, 1.396, 18.653], [8.852, 9.709, 15.746], [2.541, 1.014, 18.983], [9.088, 8.22, 13.994], [5.432, 3.105, 15.313], [1.767, 2.679, 15.668], [10.13, 2.446, 14.934], [5.1, 6.981, 15.112], [5.271, 10.272, 18.236], [7.658, 2.909, 15.875], [7.261, 0.596, 16.312], [6.08, 6.553, 18.01], [10.318, 1.49, 12.904], [9.93, 9.826, 12.638], [2.514, 6.909, 14.767], [6.062, 4.809, 20.067], [5.046, 4.608, 11.518], [8.501, 4.502, 19.261], [7.323, 6.669, 14.084], [5.856, 7.893, 11.559]]}, "structure_after_r2SCAN": {"cell_angstrom": [10.5, 10.5, 29.0], "elements": "O Si Si O O Si Si O O Si O O O O O O Si Si O O O O O Si O O O O O Si O O Si Si Si O O O O O Si O Si O O Si O Si O O O O O O Si Si Si O Si O Si O O O O O Si Si Si O O O O O Hf O O O O O Hf O Hf O Hf O O O O Hf O O O O O Hf O Hf Hf O Hf O O Hf Hf O O O O Hf O O Hf O O Hf Hf O Hf Hf O Hf Hf O O O Hf O O O O Hf O Hf O O Hf Hf O O O O O O Ca Ca Ca O La O O La O Ca O O O Ca O O Ca", "tags": "10001001011011011111001100001111101001110010110010011001110010110010011122221221212122121122222112222121121211221221121211111121211221122211111111111111111111111", "positions_angstrom": [[6.016, 4.135, 13.43], [0.858, 0.258, 6.596], [0.683, 7.931, 6.248], [0.767, 7.976, 7.878], [8.747, 4.12, 13.617], [5.648, 7.048, 6.503], [1.409, 3.101, 6.661], [4.278, 6.22, 12.799], [6.904, 7.275, 5.45], [2.787, 1.312, 12.278], [10.063, 9.131, 9.828], [8.52, 2.298, 8.124], [5.224, 8.857, 13.866], [4.206, 1.018, 13.006], [2.857, 6.079, 7.968], [4.205, 9.277, 11.381], [1.056, 5.199, 11.28], [5.385, -0.106, 13.423], [1.933, 10.456, 11.986], [2.131, 8.833, 9.915], [10.346, 3.455, 6.403], [1.143, 9.414, 5.714], [1.062, 3.691, 10.676], [9.234, 9.217, 11.227], [4.306, 6.373, 5.847], [8.108, 4.556, 6.902], [7.948, 8.412, 7.535], [8.141, 2.042, 5.65], [8.595, 0.257, 10.911], [7.808, 2.72, 9.51], [6.136, 0.718, 14.594], [1.91, 6.119, 10.278], [2.733, 6.566, 13.104], [8.178, 8.204, 5.914], [6.99, 0.201, 10.68], [1.36, 10.481, 8.119], [1.685, 6.778, 5.72], [2.944, 1.953, 10.725], [6.497, 9.587, 9.56], [1.755, 5.295, 12.726], [8.206, 0.493, 6.204], [6.148, 6.028, 7.651], [7.381, 4.968, 13.334], [6.993, 0.261, 7.299], [8.104, 8.132, 11.479], [2.661, 9.078, 11.416], [1.627, 2.932, 8.248], [8.802, 3.104, 6.727], [7.399, 5.334, 11.677], [5.395, 8.51, 7.232], [6.852, 3.969, 9.153], [10.022, 5.696, 11.377], [4.654, 6.371, 10.085], [9.749, 0.4, 6.718], [2.838, 5.842, 6.374], [2.262, 3.081, 9.761], [8.686, 5.121, 10.699], [2.126, 7.882, 12.395], [6.639, 9.308, 7.967], [1.596, 1.596, 6.028], [8.992, 3.391, 15.087], [2.412, 4.269, 6.088], [6.384, 10.418, 12.108], [6.72, 1.706, 10.126], [9.667, 7.594, 5.725], [8.064, 9.692, 5.209], [3.301, 5.835, 9.48], [0.899, 9.18, 8.969], [7.376, 5.182, 8.219], [8.434, 5.855, 9.257], [8.836, 3.464, 10.537], [3.481, 4.168, 9.66], [4.689, 6.2, 21.853], [4.358, 7.95, 23.664], [3.21, 9.7, 23.238], [7.167, 4.45, 23.618], [4.424, 4.683, 16.201], [9.612, 7.953, 23.662], [7.21, 9.704, 21.659], [1.348, 5.991, 17.735], [0.546, 0.95, 22.132], [3.651, 1.622, 16.336], [5.803, 4.45, 22.14], [5.857, 2.708, 17.891], [3.213, 2.7, 23.236], [1.915, 4.456, 23.614], [1.858, 2.156, 13.274], [7.216, 6.194, 21.657], [0.734, 2.96, 17.777], [7.379, 9.873, 19.333], [4.686, 2.7, 21.845], [4.684, 9.703, 21.854], [9.937, 6.204, 21.849], [1.914, 0.95, 23.604], [9.611, 4.456, 23.665], [1.126, 9.671, 19.371], [0.864, 4.543, 19.91], [8.466, 6.201, 23.242], [5.801, 0.953, 22.143], [9.609, 0.946, 23.66], [8.464, 2.702, 23.247], [9.431, 9.445, 19.041], [1.961, 2.704, 21.652], [1.661, 2.527, 19.469], [4.787, 4.525, 18.106], [7.216, 2.701, 21.66], [0.454, 0.999, 20.08], [9.937, 2.704, 21.856], [9.007, 6.539, 18.259], [9.394, 8.368, 17.256], [9.93, 9.701, 21.843], [7.17, 7.95, 23.61], [10.16, 4.71, 17.976], [1.961, 9.698, 21.651], [1.965, 6.2, 21.652], [7.169, 2.638, 19.466], [7.369, 6.079, 19.394], [4.355, 0.955, 23.664], [4.692, 7.998, 18.5], [3.213, 6.2, 23.24], [9.836, 4.386, 16.045], [4.3, 1.235, 18.104], [2.011, 6.414, 19.634], [10.43, 7.234, 15.765], [0.971, 9.004, 17.428], [3.864, 6.013, 19.118], [0.552, 4.455, 22.137], [3.837, 7.811, 16.734], [1.917, 7.952, 23.609], [7.45, 8.936, 17.563], [0.62, 7.808, 20.087], [8.464, 9.7, 23.24], [7.167, 0.955, 23.619], [1.769, 7.416, 16.396], [6.324, 7.913, 19.929], [4.357, 4.446, 23.659], [0.55, 7.954, 22.134], [5.799, 7.952, 22.14], [2.913, 8.334, 19.321], [6.035, 1.008, 20.068], [3.5, 3.114, 18.909], [8.057, 1.142, 18.515], [9.072, 9.42, 15.554], [2.55, 0.676, 18.874], [9.208, 7.855, 13.921], [5.314, 2.802, 15.133], [1.607, 2.428, 15.648], [9.841, 2.01, 14.851], [5.161, 6.731, 15.111], [5.238, 9.935, 18.253], [7.567, 3.013, 15.703], [7.821, 0.639, 16.136], [6.102, 6.231, 17.863], [10.329, 1.136, 12.796], [10.054, 9.451, 12.581], [2.62, 6.753, 14.696], [6.089, 4.478, 19.927], [5.138, 4.496, 11.366], [8.518, 4.181, 19.077], [7.362, 6.379, 14.101], [5.791, 7.836, 11.601]]}, "run_times": ["melt and quench of 2 cells with the learned potential PET-MAD, 64 runs (161 atoms): 1,942 to 5,912 s each on 4 vCPUs (AMD EPYC, Intel Xeon).", "r²SCAN relaxation, 128 runs (161 atoms): 113 to 760 s each on 16 vCPUs (AMD EPYC, Intel Xeon).", "HSE06 single point, 4 runs (161 atoms): 579 to 783 s each on 16 vCPUs (AMD EPYC, Intel Xeon)."]}